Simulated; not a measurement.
{"formula": "Ca2PtGe3", "space_group": "P6/mmm", "property": "electric field gradients and quadrupole couplings", "method": {"name": "r²SCAN", "program": "dft", "known_error": "These runs use's own PAW data, which differ from the ground state's."}, "notes": ["The gradients are for atoms at rest. Vzz is the tensor's principal value of largest size. A coupling is the size of eQVzz/h, for the isotope's tabulated quadrupole moment Q (Stone, IAEA, INDC(NDS)-0833, 2021). A site's number counts its element's sites in the structure's order.", "Spin–orbit coupling is left out, which can move the gradients at and beside Pt. In our tests it moved some heavy elements' by next to nothing, and Bi's in Bi₂Se₃ by over half.", "We haven't compared a gradient at Pt with measurement, so the known error doesn't cover it."], "caution": "Some of these results are doubtful; see the notes after them.", "structure": {"cell": {"a": 8.456, "c": 4.23}, "sites": [["Ca", "1a", 0, 0, 0], ["Ca", "3f", 0.5, 0, 0], ["Pt", "2d", "1/3", "2/3", 0.5], ["Ge", "6m", 0.1672, 0.3344, 0.5]], "relaxed_in": "r²SCAN", "starting_structure": "a calculated one from the Open Quantum Materials Database"}, "values": {"sites": {"Ca1": {"Vzz_1e21_V_per_m2": 0.6, "asymmetry": 0.0, "isotope": "43Ca", "quadrupole_coupling_size_MHz": 0.591, "highest_NQR_line_MHz": 0.127}, "Ca2": {"Vzz_1e21_V_per_m2": 1.61, "asymmetry": 0.1, "isotope": "43Ca", "quadrupole_coupling_size_MHz": 1.59, "highest_NQR_line_MHz": 0.34}, "Pt": {"Vzz_1e21_V_per_m2": 39.1, "asymmetry": 0.0, "Vzz_axis": "along c"}, "Ge": {"Vzz_1e21_V_per_m2": -5.48, "asymmetry": 0.61, "isotope": "73Ge", "quadrupole_coupling_size_MHz": 26.0, "highest_NQR_line_MHz": 4.2}}}, "ground_state": {"method": "r²SCAN", "program": "dft", "energy_above_hull_meV_per_atom": 0, "magnetic_order": "none"}, "notes_on_the_results": {"notes": ["By Löwdin's projections in the DFT code, Pt's d orbitals hold 9.10 electrons, and dxy + dx²−y² − (dxz + dyz)/2 − dz² is −0.15, with z along the axis of Vzz. These counts move charge from anions to cations, so they compare only between sites with like neighbours, and to about 0.03 electron. A positive imbalance makes Vzz more positive, but uneven p orbitals, which aren't counted, often outweigh it.", "The gradient at Pt is what is left of large parts that cancel.", "At Ca1, Ca2 and Ge, a coarser mesh of k-points may change the gradient by up to a quarter, or by 0.04 × 10²¹ V/m² where it is small."]}, "run_times": {"this_property": ["r²SCAN single point with electric field gradients (12 atoms, 960 k-points): 48 s on 4 vCPUs (Intel Xeon).", "r²SCAN single point with electric field gradients on a coarser k-mesh as a check (12 atoms, 432 k-points): 79 s on 4 vCPUs (Intel Xeon).", "r²SCAN single point (12 atoms, 432 k-points): 32 s on 4 vCPUs (AMD EPYC).", "Together these used 11 vCPU-minutes."]}}